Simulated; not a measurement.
{"formula": "MnIrGe", "space_group": "P-62m", "property": "magnetic ground state among collinear orders", "method": {"name": "r²SCAN", "program": "dft", "known_error": "On metals of V to Ni other than oxides and halides in our tests, it told rightly whether a magnet has a net moment or is an antiferromagnet in 82 of 96, made strong magnets' net moments 14% too large on average, and gave moments to 13 of 22 that have no magnetic order. Its competing phases and elements may have used any of our builds. Put on one zero, their energies agreed within 0.13 meV per atom in nine of ten, but about one magnetic run in fifty ended in another state."}, "notes": ["The moments are spins alone, and a site's is that within a sphere whose radius is about 0.4 of its atom's shortest bond.", "A label such as Ir1 counts that element's sites, in the structure's order.", "The values with spin–orbit coupling rest on a further run, with no atom moved and the spins started along c. All the others leave it out.", "Plain r²SCAN's moments in the antiferromagnetic metals that we tested were about right where the measured ones are large, but 1 to 2 μB too high where those are about 2 μB or less. Plain r²SCAN also gives moments, small or large, to many metals that have no magnetic order.", "r²SCAN's large moments on Mn made several metals' volumes over 5% too large in our tests."], "caution": "Some of these results are doubtful; see the notes after them.", "structure": {"cell": {"a": 7.134, "c": 3.002}, "sites": [["Mn", "3f", 0.3831, 0, 0], ["Ir", "1a", 0, 0, 0], ["Ir", "2d", "1/3", "2/3", 0.5], ["Ge", "3g", 0.7103, 0, 0.5]], "relaxed_in": "r²SCAN", "starting_structure": "a calculated one from the Open Quantum Materials Database"}, "values": {"magnetic_order": "antiferromagnetic", "kind_of_order_is_decided_in_this_method": true, "net_moment_μB_per_formula_unit": 0.0, "site_moments_μB": {"Mn": [3.86, -3.86], "Ir1": [0.04, -0.04]}, "with_spin_orbit": {"sizes_of_spin_moments_μB": {"Mn": 3.85}}, "without_it_on_the_same_k_points": {"sizes_of_spin_moments_μB": {"Mn": 3.86}}, "list_of_orders": [{"order": "the ground state's order (spins opposed in all of the Mn–Mn pairs at 3.00 Å, none at 3.87 Å and none at 4.70 Å)", "energy_meV_per_magnetic_atom": -33}, {"order": "parallel spins", "energy_meV_per_magnetic_atom": 0}, {"order": "spins opposed in none of the Mn–Mn pairs at 3.00 Å, 2/3 at 3.87 Å and none at 4.70 Å", "energy_meV_per_magnetic_atom": 19.3}, {"order": "spins opposed in none of the Mn–Mn pairs at 3.00 Å, 1/3 at 3.87 Å and 2/3 at 4.70 Å", "energy_meV_per_magnetic_atom": 46}]}, "ground_state": {"method": "r²SCAN", "program": "dft", "energy_above_hull_meV_per_atom": 34}, "notes_on_the_results": {"notes": ["By their coarse meshes of k-points, the list's energies can be several meV off.", "The crystal lies 34 meV per atom above another structure of this formula, one built by analogy with a form of MnRhGe, in space group Ima2.", "Spins are opposed in all of the Mn–Mn pairs at 3.00 Å and in none at 3.85 Å. The spins form alternating (001) layers, 3.0 Å apart.", "This is the lowest state found from eight collinear starts. The list's distances and energies, per Mn, are from rougher runs with fewer k-points, on the structure relaxed from parallel spins. With the two compared states relaxed and with the full k-points, this state lies 38 meV per Mn below parallel spins. The list leaves out further states, from +52 up."]}}